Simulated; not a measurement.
{"formula": "MoPd12Sn3", "space_group": "P4/mmm", "property": "magnetocrystalline anisotropy and orbital moments", "method": {"name": "r²SCAN with spin–orbit coupling, in the projected form, by second variation, summed by tetrahedra", "program": "dft", "known_error": "On 20 ferromagnetic metals in our tests, given their measured structures and orders, it had the measured easy direction for 16 and the anisotropy constant within a factor of two for 10, but another order can reverse its sign. r²SCAN has no unique form for spins that can tilt. On 60 random magnets with small cells, in the DFT code but with smearing, older PAW data and coarser k-meshes, the spin–orbit part in its multicollinear form, which we trust less, differed from the projected form's by a median of 21%, and had the other sign for 6. In the projected form, second variation came within 10% of self-consistent runs for 56 of the 58 of those that had both."}, "notes": ["The anisotropy is for 0 K, and includes the dipolar energy. We haven't tested the orbital moments against measurements.", "An element's sites are numbered as they come in the structure.", "The remaining notes are on the crystal's structure and ground state.", "r²SCAN can give a metal moments that are too large, or that the real one lacks, and can choose the wrong order."], "caution": "The crystal's structure or ground state is in some doubt; see the notes after the results.", "structure": {"cell": {"a": 3.975, "c": 15.951}, "sites": [["Mo", "1a", 0, 0, 0], ["Pd", "1c", 0.5, 0.5, 0], ["Pd", "1d", 0.5, 0.5, 0.5], ["Pd", "2h", 0.5, 0.5, 0.2456], ["Pd", "4i", 0, 0.5, 0.1187], ["Pd", "4i", 0, 0.5, 0.3734], ["Sn", "1b", 0, 0, 0.5], ["Sn", "2g", 0, 0, 0.2498]], "relaxed_in": "r²SCAN", "starting_structure": "a calculated one from the Alexandria database"}, "values": {"anisotropy_constant_MJ_per_m3": 0.23, "anisotropy_energy_meV_per_magnetic_atom": 0.37, "easy_axis": "c", "direction_is_clear_of_the_k_point_error": true, "spin_magnetisation_T": 0.06, "orbital_moments_μB": {"spins along c": {"Mo": -0.014, "Pd1": -0.006}, "spins along a": {"Mo": -0.02, "Pd1": 0.0}}}, "ground_state": {"method": "r²SCAN", "program": "dft", "energy_above_hull_meV_per_atom": 30, "magnetic_order": "ferromagnetic", "kind_of_order_is_decided_in_this_method": false}, "notes_on_the_results": {"notes": ["Spin–orbit coupling is added to the collinear state by second variation. In r²SCAN the spin moments within atomic spheres are Mo 1.09 μB.", "The easy axis is c. Spins at right angles to it, along a, cost 0.366 meV per magnetic atom more, so K = 0.233 MJ/m³, to within about 0.031 from the k-points and how they are summed.", "In meV per magnetic atom, the energy along a less that along c is made of +0.277 from spin–orbit coupling in second variation with smearing, +0.096 from removing the smearing and −0.008 from the dipolar fields between the atoms (without a sample's shape). Half the change in each element's spin–orbit energy is Mo −0.022, Pd +0.199, Sn +0.089. That splits what two elements cause together equally between them, and would add up to the first part if second order were exact.", "Orbital moments are means over a site's atoms, projected on orthogonalised (Löwdin) atomic orbitals, in second variation, and positive where parallel to the atom's spin.", "The anisotropy field 2|K|/M would be 9.7 T and the hardness 8.98, but no field, magnetic hardness or energy product is given as a value where μ₀M is under 0.2 T.", "The dipolar part is summed over the spin density of the run without spin–orbit coupling. It leaves out each atom's field on itself, taking an atom to be all the points that lie nearest to it. With touching spheres as the atoms, it would be −0.007 meV per magnetic atom, in place of −0.008.", "In its projected form, r²SCAN sees the spin density only along the direction that is being tested, so a tilt of the spins away from that direction has no exchange field.", "The finest k-mesh has 1,600 points. The directions' energies are summed on it by tetrahedra, which have no smearing but converge more slowly with the k-mesh. The density, the spin and orbital moments and the elements' shares have a Gaussian smearing of 0.1 eV. The PAW data and the cutoff, of 495 eV, are the defaults of the DFT code.", "The remaining notes are on the crystal's structure and ground state.", "The magnetic order is undecided, since the lowest states are too close to rank with confidence."]}, "run_times": {"this_property": ["r²SCAN single point (16 atoms, 200 k-points, spin-polarised): 50 s on 8 vCPUs (Intel Xeon).", "NumPy and SciPy, dipolar sum over the spin density: 13 s on 8 vCPUs (Intel Xeon).", "r²SCAN single point with force-theorem magnetic anisotropy, continued from the converged state (16 atoms, 200 k-points, 1,600-point k-mesh for the non-self-consistent bands, spin-polarised): 7.7 min on 8 vCPUs (Intel Xeon).", "Together these used 70 vCPU-minutes."]}}